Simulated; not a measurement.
{"formula": "La3BeSbS7", "space_group": "P6_3", "property": "refractive index and optical absorption", "method": {"name": "r²SCAN by independent particles, moved to HSE06's gap, without excitons, local fields, phonons or spin–orbit coupling", "program": "dft", "known_error": "In our tests on 54 crystals with direct gaps over 1.2 eV, it missed the refractive index measured below the gap by 3% on average, while Abbe numbers were about a quarter too high, and absorption near the edge was often only half the measured."}, "notes": ["If p, d or f levels of Sb form a band edge, spin–orbit coupling mixes them, which can brighten a weak or forbidden transition, though not one that parity forbids, and can shrink the spread between polarisations. r²SCAN misplaces the f levels of La, so the transitions from or to them are unreliable.", "The onsets share the error of HSE06's gap. In our tests on 150 semiconductors to which it gave 1 to 4 eV, HSE06 missed the measured gap by 0.3 eV on average, and was up to about 1 eV too narrow in ionic ones.", "The remaining notes are on the crystal's structure and ground state.", "The gap in r²SCAN is typically 20 to 30% too narrow, by our tests."], "values": {"refractive_index_at_long_wavelengths": 2.68, "electronic_permittivity": 7.18, "refractive_index_at_589_nm": 2.93, "refractive_index_at_589_nm_by_polarisation": {"across c": 2.93, "along c": 2.94}, "birefringence_at_long_wavelengths": 0.007, "birefringence_at_589_nm": 0.013, "abbe_number": null, "onset_of_direct_absorption_at_1_per_μm_eV": 2.59, "onset_above_band_gap_eV": 0.44, "onset_of_direct_absorption_at_10_per_μm_eV": 2.96, "direct_absorption_at_589_nm_per_μm": 0, "efficiency_of_an_ideal_solar_cell_0.5_μm_thick_by_direct_absorption_percent": 9.2}, "structure": {"cell": {"a": 10.232, "c": 6.36}, "sites": [["La", "6c", 0.143, 0.3977, 0], ["Be", "2b", "1/3", "2/3", 0.4124], ["Sb", "2a", 0, 0, 0.2383], ["S", "2b", "1/3", "2/3", 0.7576], ["S", "6c", 0.0973, 0.2521, 0.5632], ["S", "6c", 0.1142, 0.5917, 0.2822]], "relaxed_in": "r²SCAN", "starting_structure": "a calculated one from the Materials Project"}, "ground_state": {"method": "r²SCAN", "program": "dft", "energy_above_hull_meV_per_atom": 96, "magnetic_order": "none"}, "notes_on_the_results": {"notes": ["Every transition is moved up by 0.37 eV, which makes the least direct gap 2.15 eV, as in HSE06. That is also its band gap.", "The transition across r²SCAN's least direct gap, at K, is forbidden or nearly so: its Kane energy 2|p|²/m is under 0.01 eV. The first transition at that point whose mean Kane energy is 1 eV or more lies 1.50 eV higher.", "Direct absorption that is under 1 per μm, but can still matter in a thick piece, begins at the least direct gap of 2.15 eV.", "Some polarisation reaches 1 per μm at 2.58 eV, and at 2.70 eV all of them do, a spread of 0.12 eV. By axis, it is first reached at 2.58 eV across c and 2.70 eV along c.", "Up to 9 eV, the mean ε₂, smoothed by 0.1 eV, has peaks of 3.7 at 3.1 eV and 11 at 4.8 eV.", "The mean index rises by 0.3117 from 656 to 486 nm, for an Abbe number of 6.2, which doesn't count, since the crystal absorbs at or near those wavelengths.", "Sunlight (AM1.5G) offers 11.5 mA/cm² above the band gap of 2.15 eV, of which a film 500 nm thick on a mirror, with no reflection at its front, absorbs 5.5. With only the radiative loss of a perfect absorber with that gap, a film's efficiency would be 9.2%."]}, "run_times": {"this_property": ["HSE06 single point with band energies (24 atoms, 36 k-points, bands at 2 k-points): 52 s on 32 vCPUs (AMD EPYC).", "r²SCAN single point with independent-particle optics, 2 runs (24 atoms, 45 k-points): 52 s (1 k-point for the optics, 113 empty bands) and 21 min (178 empty bands, k·p interpolation between the k-points) on 4 vCPUs (AMD EPYC).", "Together these used 1.9 vCPU-hours."]}}